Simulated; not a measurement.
{"material": "amorphous Sn₆₃Ga₂₂Zn₁₅ oxide", "nominal_atomic_percent": {"Ga": 8.03, "O": 63.5, "Sn": 22.99, "Zn": 5.47}, "how_its_cells_were_made": "The learned potential PET-MAD-S 1.6 cooled 6 melts of about 100 atoms (starting temperature 3100 to 3500 K) at 68 to 77 K/ps, with its pressure corrected to DFT's, to 45% of their starting temperature, and then to 300 K in a few ps. VASP, in r²SCAN+rVV10 without spin, then relaxed each glass's atoms and volume at 0 K. Springs kept the hot anions from pairing. So fast a quench leaves more disorder than a real glass has, and the composition may really crystallise or unmix.", "cell": "Number 6 of 6. One cell's values scatter about the glass's.", "atoms_in_the_cell": {"Ga": 8, "O": 64, "Sn": 23, "Zn": 6}, "structure": {"method": "A learned potential's quench, last relaxed in r²SCAN+rVV10 by our DFT code.", "cubic_cell_side_angstrom": 10.829, "positions_angstrom": {"Ga": [[8.14, 5.73, 6.97], [9.25, 3.35, 2.62], [2.52, 1.41, 10.09], [5.83, 4.71, 0.9], [3.33, 5.91, 2.83], [10.03, 3.78, 7.88], [6.46, 10.73, 6.3], [5.29, 10.26, 0.26]], "O": [[0.56, 5.16, 10.25], [2.69, 1.72, 3.21], [0.81, 4.17, 7.1], [1.13, 8.37, 1.18], [0.65, 1.8, 9.64], [6.74, 2.27, 8.62], [8.69, 0.32, 9.39], [0.15, 7.19, 6.94], [9.66, 7.14, 10.68], [9.29, 3.4, 9.62], [7.55, 9.24, 6.45], [8.46, 1.89, 3.52], [6.05, 4.62, 5.48], [5.16, 1.55, 6.36], [2.94, 3.01, 5.37], [10.68, 10.14, 6.95], [6.61, 8.98, 10.19], [4.49, 4.56, 10.47], [5.38, 10.05, 2.22], [6.66, 6.49, 7.78], [10.31, 3.72, 4.44], [2.41, 6.09, 1.19], [8.68, 6.72, 5.53], [10.09, 1.97, 7.24], [6.96, 0.56, 0.71], [1.63, 7.59, 9.22], [5.03, 5.04, 2.55], [3.78, 9.07, 0.28], [0.35, 1.16, 4.66], [2.75, 0.39, 6.04], [5.0, 4.08, 7.65], [7.67, 1.32, 6.04], [5.05, 10.11, 5.07], [8.82, 8.27, 8.45], [8.37, 3.88, 6.6], [9.17, 2.32, 1.01], [10.78, 9.76, 9.84], [3.16, 5.7, 6.07], [3.88, 7.63, 3.19], [2.29, 8.74, 6.18], [5.71, 7.12, 5.1], [10.13, 7.12, 2.9], [6.77, 7.36, 2.76], [1.93, 0.22, 0.62], [10.26, 9.11, 4.75], [10.15, 4.7, 1.54], [7.6, 9.85, 3.73], [9.33, 5.52, 8.34], [2.82, 5.41, 8.49], [4.43, 1.07, 10.4], [0.44, 2.52, 2.28], [7.08, 5.86, 0.31], [5.51, 10.16, 7.85], [1.96, 9.95, 3.47], [3.18, 2.52, 8.65], [1.89, 5.09, 3.56], [2.16, 3.14, 0.27], [10.16, 10.62, 2.18], [2.43, 10.5, 8.78], [8.13, 4.75, 3.3], [6.43, 3.11, 0.24], [4.11, 7.76, 7.64], [8.34, 8.94, 1.27], [5.61, 1.83, 3.57]], "Sn": [[6.51, 5.68, 3.85], [9.41, 8.49, 6.49], [3.66, 9.83, 7.26], [8.85, 9.21, 10.23], [0.24, 6.53, 1.19], [0.07, 3.23, 0.25], [7.92, 1.94, 10.34], [9.37, 9.02, 2.95], [6.93, 0.65, 2.72], [1.1, 0.59, 2.39], [5.61, 8.69, 3.74], [2.76, 3.85, 7.16], [4.04, 1.29, 4.69], [9.44, 1.99, 5.32], [2.13, 7.04, 7.31], [6.52, 2.97, 6.64], [1.13, 10.16, 5.31], [5.02, 2.82, 9.49], [10.55, 0.47, 8.53], [2.56, 4.99, 10.38], [1.89, 9.24, 10.33], [5.02, 6.1, 6.74], [1.47, 3.22, 3.96]], "Zn": [[6.89, 7.66, 0.85], [6.64, 8.49, 8.2], [9.71, 5.71, 4.19], [8.63, 5.39, 10.18], [2.87, 8.81, 2.1], [10.56, 6.98, 8.91]]}}, "density": {"method": "The volume that VASP's r²SCAN+rVV10 gave after the learned potential's quench.", "known_error": "It was 4% from the measured density (root mean square) in 45 oxide glasses and dense films.", "g_per_cm3": 6.15}, "thermal_conductivity": {"method": "Calculated by the harmonic theory of Allen and Feldman, in r²SCAN+rVV10 without spin, by our plane-wave PAW DFT code. That relaxed the cell's atoms again at its volume, to 0.003 eV/Å, and found its force constants by perturbation theory, at 500 eV and Γ. They were interpolated to 4×4×4 wavevectors, with the long-ranged forces of the Born charges. A mode's diffusivity sums its couplings to the others by the heat flux, and we gave that sum's delta function a Gaussian's standard deviation of 1.1 meV, which is four spacings of the lower half of the modes. The modes have Bose–Einstein statistics, and the structure is frozen at every temperature. Anharmonicity, the long free paths of sound waves, any electrons' heat and a film's interfaces are left out.", "known_error": "It usually reads low, and it failed its check on films. For about 55 bulk oxide glasses at room temperature, it gave a median 0.8 of the measured value, and 0.65 to 1.1 for eight in ten. About a quarter of those were measured as diffusivities, which we multiplied by our own heat capacities. For 19 oxide and nitride films the median was 0.8 too, but that range was 0.5 to 1.6, and it predicted the changes between one laboratory's films no better than assuming none. In–Zn and In–Ga–Zn oxides read 0.45 to 0.75, and no oxide of Hf or Zr could be checked. Other temperatures are nearly unchecked, and the cold values can be much lower still, as Si₃N₄'s was at 100 K.", "at_300_k_w_per_m_k": 0.806, "along_x_y_and_z_at_300_k_w_per_m_k": [0.83, 0.818, 0.769], "by_temperature_w_per_m_k": {"100 K": 0.426, "150 K": 0.577, "200 K": 0.681, "250 K": 0.754, "300 K": 0.806, "400 K": 0.869, "500 K": 0.904, "600 K": 0.924}}, "dielectric_response": {"method": "Perturbation theory in r²SCAN+rVV10 by our DFT code, on a shifted 2×2×2 mesh, with the ions' part from the harmonic modes at Γ. One soft mode can dominate that part in a cell.", "known_error": "These weren't themselves checked against measurements. In 356 oxide cells both constants were a median 2% above those of a method in VASP, whose static constant erred by about 25% against measured oxides. That one was 1.6 to 1.8 times too high for five of nine films with much La or Zr, and only 0.4 to 0.6 of the four highest measured constants, those of Nb₂O₅, SrTa₂O₆, LaLuO₃ and a bismuth borate.", "electronic_dielectric_constant": 4.11, "static_dielectric_constant": 12.6, "mean_born_charges_e": {"Ga": 3.11, "O": -2.06, "Sn": 4.07, "Zn": 2.21}}, "run_times": ["r²SCAN+rVV10 relaxation, perturbation theory with a field and Allen–Feldman sums in our DFT code (101 atoms): 558 s on 16 vCPUs (AMD EPYC)."]}